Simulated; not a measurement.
{"formula": "RuP2", "space_group": "Pnnm", "property": "an insulator's band gap by Slater's half-occupation idea, a semilocal stand-in for GW", "method": {"name": "the DFT-1/2 method, starting from the crystal as relaxed in r²SCAN", "program": "VASP 6.6.1; Quantum ESPRESSO 7.5 for the free atoms' tabulated potentials", "run_in": "PBEsol-1/2", "in_general": "Ferreira, Marques and Teles's method (2008) adds to PBEsol the change in an atom's potential on losing half an electron, cut off to give the widest gap. It is self-consistent, without spin–orbit coupling. Against Tran and Blaha's measured gaps (2017), ours average 0.3 eV too wide for 32 semiconductors (at worst 1.0), and too narrow for five wide-gap oxides (0.5), seven wide-gap halides (1.0), and copper(I) oxide and halides (0.9). Quantum ESPRESSO's atomic code gives that change in the potential, and VASP the levels. Our own scripts trim the change, add it to the PAW data, choose the shells and radii, and find the band edges.", "caveats": ["Its base functional and its rule for d shells were kept here partly because the alternatives overshot measured gaps further, and this crystal may have been among those compared."]}, "caution": "Some of these results are doubtful; see the notes after them.", "structure": {"cell": {"a": 5.116, "b": 5.902, "c": 2.896}, "sites": [["Ru", "2a", 0, 0, 0], ["P", "4g", 0.1628, 0.3736, 0]], "relaxed_in": "r²SCAN", "starting_structure": "a measured one from the Crystallography Open Database"}, "values": {"band_gap_in_PBEsol-1/2_in_eV": 0.78, "excess_of_the_least_direct_gap_over_the_band_gap_in_PBEsol-1/2_in_eV": 0.33}, "notes_on_the_results": {"notes": ["Band gap in PBEsol-1/2, by VASP, on the structure that r²SCAN gave: 0.78 eV, indirect, from a point near k = (0, 0.41, 0.2) to a point near k = (0, 0, 0.24). The least direct gap is 1.11 eV, at a point near k = (0, 0.27, 0.25). Here k is in the reciprocal axes of the conventional cell.", "In plain PBEsol, the valence top's projection on the atoms' orbitals is 59% P p, 21% Ru d and 15% Ru p. Ru 4d came to hold a quarter of it once another shell had been corrected. Half an electron was taken from Ru 4d. A quarter of an electron was taken from P 3p, since its atoms are bonded to corrected atoms and share the hole with them.", "The radii were scanned on a coarser k-mesh, where plain PBEsol gives a gap of 0.47 eV. With P 3p's potential cut off at 1.53, 1.79 and 2.10 Å, the gap is 0.77, 0.81 and 0.79 eV, against 0.64 without it, so 1.87 Å was taken, at the peak of a curve through those. With Ru 4d's potential cut off at 1.96, 2.29 and 2.68 Å, the gap is 0.66, 0.81 and 0.66 eV, against 0.62 without it, so 2.29 Å was taken.", "With the correction, the projection is 66% Ru d and 25% P p at the valence top, and 70% Ru d and 26% P p at the conduction bottom. Both edges have much Ru d in them. The correction lowers all of a shell's orbitals alike, so the method is unreliable for such a gap.", "Band gap in r²SCAN itself, by our DFT code in the ground state: 0.62 eV, indirect, from a point near k = (0.49, 0.5, 0.14) to a point near k = (0, 0, 0.22)."], "on_the_method": {"caveats": ["With the correction, the projection is 66% Ru d and 25% P p at the valence top, and 70% Ru d and 26% P p at the conduction bottom. Both edges have much Ru d in them. The correction lowers all of a shell's orbitals alike, so the method is unreliable for such a gap."]}}, "run_times": {"this_calculation": ["VASP, PBEsol-1/2 ground state and band-edge search, with the coarser runs that choose the correction (6 atoms, 216 k-points): 3.1 min on 16 vCPUs (AMD EPYC)."]}}